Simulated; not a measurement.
{"formula": "La2Ni5Pt5", "space_group": "Pmmm", "property": "magnetocrystalline anisotropy and orbital moments", "method": {"name": "r²SCAN with spin–orbit coupling, in the projected form, by second variation, summed by tetrahedra, without the spins' canting", "program": "dft", "known_error": "On 20 ferromagnetic metals in our tests, given their measured structures and orders, it had the measured easy direction for 16 and the anisotropy constant within a factor of two for 10, but another order can reverse its sign. r²SCAN has no unique form for spins that can tilt. On 60 random magnets with small cells, in the DFT code but with smearing, older PAW data and coarser k-meshes, the spin–orbit part in its multicollinear form, which we trust less, differed from the projected form's by a median of 21%, and had the other sign for 6."}, "notes": ["With so heavy an element, second variation can be a third off a self-consistent result.", "The anisotropy is for 0 K, and includes the dipolar energy. We haven't tested the orbital moments against measurements.", "An element's sites are numbered as they come in the structure.", "The remaining notes are on the crystal's structure and ground state.", "r²SCAN can give a metal moments that are too large, or that the real one lacks, and can choose the wrong order."], "structure": {"cell": {"a": 4.204, "b": 5.133, "c": 9.225}, "sites": [["La", "1a", 0, 0, 0], ["La", "1g", 0, 0.5, 0.5], ["Ni", "1d", 0.5, 0, 0.5], ["Ni", "4v", 0.5, 0.2486, 0.2575], ["Pt", "1f", 0.5, 0.5, 0], ["Pt", "2q", 0, 0, 0.3339], ["Pt", "2r", 0, 0.5, 0.1811]], "relaxed_in": "r²SCAN", "starting_structure": "a calculated one from the Alexandria database"}, "values": {"anisotropy_constant_MJ_per_m3": 0.24, "anisotropy_energy_meV_per_magnetic_atom": 0.06, "easy_axis": "c", "hard_axis": "a", "direction_is_clear_of_the_k_point_error": true, "spin_magnetisation_T": 0.2, "orbital_moments_μB": {"spins along c": {"La1": -0.001, "La2": -0.004, "Ni1": 0.045, "Ni2": 0.016, "Pt1": 0.036, "Pt2": 0.057, "Pt3": 0.044}, "spins along b": {"La1": -0.003, "La2": -0.002, "Ni1": 0.031, "Ni2": 0.022, "Pt1": 0.029, "Pt2": 0.059, "Pt3": 0.039}}}, "ground_state": {"method": "r²SCAN", "program": "dft", "energy_above_hull_meV_per_atom": 73, "magnetic_order": "ferromagnetic"}, "notes_on_the_results": {"notes": ["Spin–orbit coupling is added to the collinear state by second variation. In r²SCAN the spin moments within atomic spheres are La1 −0.04, La2 −0.05, Ni1 0.72, Ni2 0.66, Pt1 0.12, Pt2 0.15, Pt3 0.12 μB.", "The easiest direction is c. Spins along b cost 0.060 meV per magnetic atom more, and along a, the hardest, 0.120. The barrier between the first two is K = 0.241 MJ/m³, to within about 0.072 from the k-points and how they are summed.", "In meV per magnetic atom, the energy along b less that along c is made of +0.053 from spin–orbit coupling in second variation with smearing, +0.008 from removing the smearing and −0.001 from the dipolar fields between the atoms (without a sample's shape). Half the change in each element's spin–orbit energy is La +0.001, Ni −0.032, Pt +0.129. That splits what two elements cause together equally between them, and would add up to the first part if second order were exact. Here the shares add up to +0.098, which is far from it, so they are at best a rough guide to which element causes the anisotropy.", "Orbital moments are means over a site's atoms, projected on orthogonalised (Löwdin) atomic orbitals, in second variation, and positive where parallel to the atom's spin.", "The anisotropy field 2|K|/M would be 3.05 T and the hardness 2.78, but no field, magnetic hardness or energy product is given as a value where μ₀M is under 0.2 T.", "The dipolar part is summed over the spin density of the run without spin–orbit coupling. It leaves out each atom's field on itself, taking an atom to be all the points that lie nearest to it.", "In its projected form, r²SCAN sees the spin density only along the direction that is being tested, so a tilt of the spins away from that direction has no exchange field. Symmetry lets the spins cant when they lie along some of these directions. The projected form leaves out the energy of that canting, which can exceed the whole anisotropy, and reverse its sign.", "By the DFT code's own check, second variation's spin–orbit part may be off even in sign, through terms of higher order in the coupling or too coarse a k-mesh.", "The finest k-mesh has 5,832 points. The directions' energies are summed on it by tetrahedra, which have no smearing but converge more slowly with the k-mesh. The density, the spin and orbital moments and the elements' shares have a Gaussian smearing of 0.1 eV. The PAW data and the cutoff, of 627 eV, are the defaults of the DFT code.", "The remaining notes are on the crystal's structure and ground state.", "Another structure of this formula, one built by analogy with a form of La₂Pd₅Pt₅, in space group Pmmm too but with its atoms arranged differently, lies 70 meV per atom below the crystal."]}, "run_times": {"this_property": ["r²SCAN single point (12 atoms, 216 k-points, spin-polarised): 37 s on 8 vCPUs (Intel Xeon).", "NumPy and SciPy, dipolar sum over the spin density: 6 s on 8 vCPUs (Intel Xeon).", "r²SCAN single point with force-theorem magnetic anisotropy, continued from the converged state, 2 runs (12 atoms, 216 k-points, spin-polarised): 5.7 min (1,728-point k-mesh for the non-self-consistent bands) and 13 min (5,832-point k-mesh for the non-self-consistent bands) on 8 vCPUs (Intel Xeon).", "Together these used 2.6 vCPU-hours."]}}